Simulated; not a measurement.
{"formula": "YVO2(SeO3)2", "space_group": "Aem2", "property": "vacancy", "of": {"defect": "Se vacancy", "charge": 0}, "method": {"name": "r²SCAN supercell, relaxed in a fixed cell", "program": "dft", "known_error": "In 25 pure metals the vacancy's energy was 0.3 eV from the measured one on average and up to 1.1 eV off, and five vacancies other than O's in compounds with a gap were 0.2 to 1.1 eV too low; no alloy or metallic compound was checked, and of magnetic compounds only two oxides, whose O vacancies were 0.3 and 0.9 eV too high."}, "notes": ["Only the neutral defect was calculated, though in a crystal with a gap a charged one may cost less.", "An element's sites are numbered in the order in which the structure lists them.", "The remaining notes are on the crystal's structure and ground state.", "The gap in r²SCAN is typically 20 to 30% too narrow, by our tests."], "caution": "Some of these results are doubtful; see the notes after them.", "values": {"formation_energy_with_its_atom_put_in_its_element_eV": null, "element_as": null, "change_of_net_moment_muB": null}, "structure": {"cell": {"a": 10.58, "b": 7.255, "c": 8.055}, "sites": [["Y", "4a", 0, 0, 0], ["V", "4b", 0.5, 0, 0.0095], ["Se", "4c", 0.2021, 0.25, 0.311], ["Se", "4c", 0.2738, 0.25, 0.8523], ["O", "4b", 0.5, 0, 0.2079], ["O", "4c", 0.1229, 0.25, 0.9269], ["O", "4c", 0.1375, 0.25, 0.5093], ["O", "4c", 0.4664, 0.25, 0.4711], ["O", "8d", 0.1122, 0.0697, 0.2433], ["O", "8d", 0.3242, 0.0626, 0.9665]], "relaxed_in": "r²SCAN", "starting_structure": "a measured one from the Crystallography Open Database"}, "ground_state": {"method": "r²SCAN", "program": "dft", "energy_above_hull_meV_per_atom": 14, "magnetic_order": "none"}, "notes_on_the_results": {"notes": ["Those differ slightly, which adds to the error of any difference between the runs, and can by itself fail a check.", "Its energy isn't settled. The crystal itself has a lower form, into which the defect lets it relax. With the atom put back, the supercell of 96 atoms relaxes to 11 meV per atom under the crystal, or 1.01 eV in all. There V has moved furthest, by 0.17 Å, and to within 0.1 Å the space group is Pca2_1. In a supercell of 96 atoms that repeats every 10.8 Å, the calculation gave 4.99 eV for the vacancy on Se1, against trigonal Se (space group P3_121). The vacancy is set against the supercell relaxed without it, which lies 1.01 eV under the undistorted crystal. A lone vacancy's energy in this crystal may be very different, so nothing here counts as a value. A learned potential (PET-OMat) finds the crystal itself ready to distort, as DFT does, so DFT started from the undistorted crystal. There was no general search for other minima, and one may be lower. Four further starting structures for DFT, on one of the sites, had a new bond between two of the vacancy's anions, or one anion moved into the empty site. One of the second kind gave the lowest form. Its lead over the other forms may include the crystal's own gain. Such a starting structure might lower another site too."]}, "run_times": {"this_property": ["The learned potential PET-OMat, relaxations of a supercell with a vacancy (95 atoms, 2 defect positions): 1.9 min on 16 vCPUs (Intel Xeon).", "r²SCAN relaxation in a fixed cell, 10 runs (9 k-points): from 55 s (96 atoms, 6 steps) to 2.6 min (95 atoms, spin-polarised, 12 steps) on 16 vCPUs (AMD EPYC), summing to 19 min.", "r²SCAN single point, 14 runs: from 42 s (96 atoms, 16 k-points) to 1.8 min (95 atoms, 9 k-points, spin-polarised) on 16 vCPUs (AMD EPYC), summing to 16 min.", "r²SCAN single point, 2 runs (24 atoms): 17 s (36 k-points) and 26 s (64 k-points) on 4 vCPUs (AMD EPYC).", "r²SCAN single point, 2 runs (95 atoms, 9 k-points, spin-polarised): 4.2 to 4.4 min each on 16 vCPUs (AMD EPYC).", "Together these used 12 vCPU-hours.", "Its runs, timed or not, include those on the perfect crystal, but not any shared ones behind its element's energy."]}}